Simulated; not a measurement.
{"formula": "CrIr2Pt", "space_group": "P4/mmm", "property": "magnetic ground state among collinear orders", "method": {"name": "r²SCAN", "program": "dft", "known_error": "On metals of V to Ni other than oxides and halides in our tests, it told rightly whether a magnet has a net moment or is an antiferromagnet in 82 of 96, made strong magnets' net moments 14% too large on average, and gave moments to 13 of 22 that have no magnetic order. Its competing phases and elements may have used any of our builds. Put on one zero, their energies agreed within 0.13 meV per atom in nine of ten, but about one magnetic run in fifty ended in another state."}, "notes": ["The moments are spins alone, and a site's is that within a sphere whose radius is about 0.4 of its atom's shortest bond.", "The values with spin–orbit coupling rest on a further run, with no atom moved and the spins started along c. All the others leave it out.", "The polarisation is averaged over about 0.1 eV.", "Moments that are too large can reverse the polarisation's sign, as they do in iron.", "r²SCAN puts the magnetic metals Cr, Fe and Co too low in energy beside many of their compounds, so one that has been made can seem unstable, most of all where that element is among its competing phases.", "In our tests r²SCAN made most magnetic metals' net moments too large, a few by over half. A weak moment can be several times too large, and even a large one may not be real."], "caution": "Some of these results are doubtful; see the notes after them.", "structure": {"cell": {"a": 3.838, "c": 3.818}, "sites": [["Cr", "1a", 0, 0, 0], ["Ir", "2e", 0, 0.5, 0.5], ["Pt", "1c", 0.5, 0.5, 0]], "relaxed_in": "r²SCAN", "starting_structure": "a calculated one from the Alexandria database"}, "values": {"magnetic_order": "ferromagnetic", "kind_of_order_is_decided_in_this_method": true, "net_moment_μB_per_formula_unit": 1.94, "magnetisation_T": 0.4, "site_moments_μB": {"Cr": 2.58, "Ir": -0.27, "Pt": -0.11}, "spin_polarisation_at_fermi_level_percent": 53, "with_spin_orbit": {"sizes_of_spin_moments_μB": {"Cr": 2.59, "Ir": 0.27}, "net_spin_moment_μB_per_formula_unit": 1.97}, "without_it_on_the_same_k_points": {"sizes_of_spin_moments_μB": {"Cr": 2.58, "Ir": 0.27}, "net_spin_moment_μB_per_formula_unit": 1.95}, "list_of_orders": [{"order": "parallel spins", "energy_meV_per_magnetic_atom": 0}, {"order": "spins opposed in half of the Cr–Cr pairs at 3.82 Å and none at 3.84 Å", "energy_meV_per_magnetic_atom": 64}, {"order": "spins opposed in all of the Cr–Cr pairs at 3.82 Å and all at 3.84 Å", "energy_meV_per_magnetic_atom": 75}, {"order": "spins opposed in all of the Cr–Cr pairs at 3.82 Å and none at 3.84 Å", "energy_meV_per_magnetic_atom": 165}]}, "ground_state": {"method": "r²SCAN", "program": "dft", "energy_above_hull_meV_per_atom": 56}, "notes_on_the_results": {"notes": ["By their coarse meshes of k-points, the list's energies can be several meV off.", "The opposed moments on Ir are too small to count in the order's name, and over 0.5 μB they would make it ferrimagnetic.", "This is the lowest state found from eight collinear starts. The list's distances and energies, per Cr, are from rougher runs with fewer k-points, on the structure relaxed from parallel spins. With the two compared states relaxed and with the full k-points, the best other state of short period (spins opposed in all of the pairs at 3.82 Å and all at 3.84 Å) lies 71 meV per Cr higher. An order that turns over less often, as with two layers up and two down, or unevenly, as with one spin in four, lies closer to parallel spins, at +64 meV per Cr in the rougher runs, but isn't counted as the best other state. The list leaves out further states, from +166 up."]}}